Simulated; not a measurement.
{"formula": "Sr3CaAg4", "space_group": "Pm", "property": "electric field gradients and quadrupole couplings", "method": {"name": "r²SCAN", "program": "dft", "known_error": "In our tests on 74 crystals, 83 quadrupole couplings of various elements lay typically 10% from the measured ones, and within 25% four times in five, though small ones can be far off."}, "notes": ["The gradients are for atoms at rest. Vzz is the tensor's principal value of largest size. A coupling is the size of eQVzz/h, for the isotope's tabulated quadrupole moment Q (Stone, IAEA, INDC(NDS)-0833, 2021). A site's number counts its element's sites in the structure's order."], "caution": "Some of these results are doubtful; see the notes after them.", "values": {"sites": {"Sr1": {"Vzz_1e21_V_per_m2": 0.72, "asymmetry": 0.96, "isotope": "87Sr", "quadrupole_coupling_size_MHz": 5.33, "highest_NQR_line_MHz": 0.819}, "Sr2": {"Vzz_1e21_V_per_m2": 1.28, "asymmetry": 0.67, "isotope": "87Sr", "quadrupole_coupling_size_MHz": 9.42, "highest_NQR_line_MHz": 1.51}, "Sr3": {"Vzz_1e21_V_per_m2": 0.76, "asymmetry": 0.68, "isotope": "87Sr", "quadrupole_coupling_size_MHz": 5.63, "highest_NQR_line_MHz": 0.903}, "Sr4": {"Vzz_1e21_V_per_m2": 2.94, "asymmetry": 0.96, "isotope": "87Sr", "quadrupole_coupling_size_MHz": 21.7, "highest_NQR_line_MHz": 3.33}, "Sr5": {"Vzz_1e21_V_per_m2": 2.74, "asymmetry": 0.91, "isotope": "87Sr", "quadrupole_coupling_size_MHz": 20.2, "highest_NQR_line_MHz": 3.13}, "Sr6": {"Vzz_1e21_V_per_m2": 3.02, "asymmetry": 0.87, "isotope": "87Sr", "quadrupole_coupling_size_MHz": 22.3, "highest_NQR_line_MHz": 3.47}, "Sr7": {"Vzz_1e21_V_per_m2": -1.4, "asymmetry": 0.95, "isotope": "87Sr", "quadrupole_coupling_size_MHz": 10.3, "highest_NQR_line_MHz": 1.59}, "Sr8": {"Vzz_1e21_V_per_m2": -0.72, "asymmetry": 0.99, "isotope": "87Sr", "quadrupole_coupling_size_MHz": 5.29, "highest_NQR_line_MHz": 0.807}, "Sr9": {"Vzz_1e21_V_per_m2": 3.0, "asymmetry": 0.87, "isotope": "87Sr", "quadrupole_coupling_size_MHz": 22.2, "highest_NQR_line_MHz": 3.45}, "Ca1": {"Vzz_1e21_V_per_m2": 0.44, "asymmetry": 0.2, "Vzz_axis": "towards a neighbouring Ag", "isotope": "43Ca", "quadrupole_coupling_size_MHz": 0.432, "highest_NQR_line_MHz": 0.092}, "Ca2": {"Vzz_1e21_V_per_m2": 0.43, "asymmetry": 0.24, "Vzz_axis": "towards a neighbouring Ag", "isotope": "43Ca", "quadrupole_coupling_size_MHz": 0.424, "highest_NQR_line_MHz": 0.09}, "Ca3": {"Vzz_1e21_V_per_m2": 0.57, "asymmetry": 0.5, "Vzz_axis": "towards a neighbouring Ag", "isotope": "43Ca", "quadrupole_coupling_size_MHz": 0.561, "highest_NQR_line_MHz": 0.117}, "Ag1": {"Vzz_1e21_V_per_m2": 4.76, "asymmetry": 0.88}, "Ag2": {"Vzz_1e21_V_per_m2": -5.07, "asymmetry": 0.82}, "Ag3": {"Vzz_1e21_V_per_m2": -5.09, "asymmetry": 0.77}, "Ag4": {"Vzz_1e21_V_per_m2": -4.89, "asymmetry": 0.77}, "Ag5": {"Vzz_1e21_V_per_m2": 6.09, "asymmetry": 0.07}, "Ag6": {"Vzz_1e21_V_per_m2": 5.43, "asymmetry": 0.61}, "Ag7": {"Vzz_1e21_V_per_m2": 6.04, "asymmetry": 0.07}, "Ag8": {"Vzz_1e21_V_per_m2": 5.07, "asymmetry": 0.85}, "Ag9": {"Vzz_1e21_V_per_m2": -5.07, "asymmetry": 0.77}, "Ag10": {"Vzz_1e21_V_per_m2": 6.21, "asymmetry": 0.01}, "Ag11": {"Vzz_1e21_V_per_m2": 5.39, "asymmetry": 0.62}, "Ag12": {"Vzz_1e21_V_per_m2": 5.43, "asymmetry": 0.58}}}, "structure": {"cell": {"a": 6.281, "b": 4.728, "c": 24.538, "beta": 90.18}, "sites": [["Sr", "1a", 0, 0, 0], ["Sr", "1a", -0.0013, 0, 0.6598], ["Sr", "1a", 0.233, 0, 0.4951], ["Sr", "1a", 0.4744, 0, 0.327], ["Sr", "1a", 0.7514, 0, 0.8318], ["Sr", "1b", 0.2545, 0.5, 0.8791], ["Sr", "1b", 0.4922, 0.5, 0.7079], ["Sr", "1b", 0.7283, 0.5, 0.2057], ["Sr", "1b", 0.9754, 0.5, 0.3739], ["Ca", "1a", 0.2249, 0, 0.1596], ["Ca", "1b", 0.5036, 0.5, 0.0462], ["Ca", "1b", 0.7278, 0.5, 0.5409], ["Ag", "1a", 0.2421, 0, 0.7813], ["Ag", "1a", 0.4974, 0, 0.6097], ["Ag", "1a", 0.5058, 0, 0.9545], ["Ag", "1a", 0.7261, 0, 0.4497], ["Ag", "1a", 0.7324, 0, 0.1127], ["Ag", "1a", 0.9867, 0, 0.2758], ["Ag", "1b", -0.0037, 0.5, 0.0931], ["Ag", "1b", 0.0017, 0.5, 0.7583], ["Ag", "1b", 0.2227, 0.5, 0.2513], ["Ag", "1b", 0.246, 0.5, 0.5881], ["Ag", "1b", 0.489, 0.5, 0.425], ["Ag", "1b", 0.7421, 0.5, 0.9299]], "relaxed_in": "r²SCAN", "starting_structure": "a calculated one from the Materials Project"}, "ground_state": {"method": "r²SCAN", "program": "dft", "energy_above_hull_meV_per_atom": 6, "magnetic_order": "none"}, "notes_on_the_results": {"notes": ["At Ca1, a coarser mesh of k-points changes the gradient by 8%.", "At Ca2, a coarser mesh of k-points changes the gradient by 6%.", "At Ca3, a coarser mesh of k-points changes the gradient by 5%.", "At Sr1, Sr2, Sr3, Sr4, Sr5, Sr6, Sr7, Sr8, Sr9, Ag1, Ag2, Ag3, Ag4, Ag5, Ag6, Ag7, Ag8, Ag9, Ag10, Ag11 and Ag12, a coarser mesh of k-points may change the gradient by up to a quarter, or by 0.04 × 10²¹ V/m² where it is small.", "Where the asymmetry is near 1, Vzz's sign and axis say little."]}, "run_times": {"this_property": ["r²SCAN single point with electric field gradients, 2 runs (24 atoms): 29 s (112 k-points) and 2.8 min (280 k-points) on 16 vCPUs."]}}